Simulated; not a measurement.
{"formula": "Mn5SnBr12", "space_group": "C2/m", "property": "band gap", "method": {"name": "HSE06, without phonons or spin–orbit coupling, but for the values that name the coupling", "program": "dft", "known_error": "We have no test on such magnets, and in our tests on 44 magnetic insulators of 3d metals HSE06 missed the measured gap by 0.7 eV on average."}, "notes": ["Whether the gap is direct is left open, since the calculated cell is nearly 3 copies of a smaller one, whose bands it folds together.", "Excitations within a partly filled d shell can absorb light far below this gap.", "That is with the moments along c, and is only an estimate, since a magnet's band edges may be other states in the two methods.", "The remaining notes are on the crystal's structure and ground state.", "r²SCAN+U+rVV10 can choose the wrong magnetic order, or give one to a crystal that really has none."], "caution": "The crystal's structure or ground state is in some doubt; see the notes after the results.", "structure": {"cell": {"a": 6.822, "b": 11.816, "c": 12.721, "beta": 100.3}, "sites": [["Mn", "2a", 0, 0, 0], ["Mn", "4g", 0, 0.3337, 0], ["Mn", "4h", 0, 0.1667, 0.5], ["Sn", "2d", 0, 0.5, 0.5], ["Br", "4i", 0.179, 0, 0.6269], ["Br", "4i", 0.3737, 0, 0.1198], ["Br", "8j", 0.1276, 0.1664, 0.8821], ["Br", "8j", 0.224, 0.3183, 0.627]], "relaxed_in": "r²SCAN+U+rVV10 (U = 1.7 eV on Mn)", "starting_structure": "a calculated one from the Alexandria database"}, "values": {"band_gap_eV": 3.47, "gap_type": null, "least_direct_gap_eV": null, "band_gap_with_spin_orbit_eV": 3.45, "sizes_of_the_largest_moments_within_atomic_spheres_μB": {"Mn": 4.58}}, "ground_state": {"method": "r²SCAN+U+rVV10", "program": "dft", "energy_above_hull_meV_per_atom": 17, "band_gap_eV": 2.96, "band_gap_with_spin_orbit_eV": 2.94, "magnetic_order": "ferrimagnetic", "kind_of_order_is_decided_in_this_method": false}, "notes_on_the_results": {"notes": ["The gap with spin–orbit coupling is HSE06's, less the 0.02 eV that the coupling takes from the gap in r²SCAN+U+rVV10 on this structure.", "The remaining notes are on the crystal's structure and ground state.", "The magnetic order is undecided, since the lowest states are too close to rank with confidence."]}, "run_times": {"this_property": ["HSE06 single point with band energies (18 atoms, 18 k-points, bands at 5 k-points, spin-polarised): 56 s on 16 vCPUs (Intel Xeon)."]}}